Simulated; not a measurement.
{"formula": "BiGa2AlS6", "space_group": "C2/c", "property": "refractive index and optical absorption", "method": {"name": "r²SCAN with spin–orbit coupling, by independent particles, with the shift that would give HSE06's gap without the coupling, and without excitons, local fields or phonons", "program": "dft", "known_error": "In our tests it missed 15 measured gaps of compounds of Tl, Pb or Bi by 0.4 eV on average, mostly too low, and eight refractive indices were 4% too high."}, "notes": ["Each transition is smeared by 0.1 eV, which limits how well an onset is placed.", "The remaining notes are on the crystal's structure and ground state.", "Without spin–orbit coupling, the gap in r²SCAN of a compound of Pb, Bi or Po can be far wider than the real one, as it is in PbTe and Bi₂Te₃.", "With spin–orbit coupling a gap in r²SCAN is usually too narrow, so it needn't be nearer the real one than the gap without."], "caution": "Some of these results are doubtful; see the notes after them.", "values": {"refractive_index_at_long_wavelengths": 2.65, "electronic_permittivity": 7.0, "refractive_index_at_589_nm": 3.11, "refractive_index_at_589_nm_by_polarisation": {"along b": 2.97, "at 41° from a": 3.01, "at 20° from c": 3.34}, "birefringence_at_long_wavelengths": 0.237, "birefringence_at_589_nm": 0.375, "abbe_number": null, "onset_of_direct_absorption_at_1_per_μm_eV": 2.08, "onset_above_band_gap_eV": 0.14, "onset_of_direct_absorption_at_10_per_μm_eV": 2.49, "direct_absorption_at_589_nm_per_μm": 1.5, "efficiency_of_an_ideal_solar_cell_0.5_μm_thick_by_direct_absorption_percent": 19.6}, "structure": {"cell": {"a": 12.524, "b": 11.605, "c": 6.916, "beta": 111.25}, "sites": [["Bi", "4e", 0, 0.1234, 0.25], ["Ga", "8f", 0.174, 0.4332, 0.2008], ["Al", "4e", 0, 0.7997, 0.25], ["S", "8f", 0.118, 0.0722, 0.668], ["S", "8f", 0.1269, 0.2529, 0.059], ["S", "8f", 0.1342, 0.4145, 0.492]], "relaxed_in": "r²SCAN", "starting_structure": "a calculated one from the Alexandria database"}, "ground_state": {"method": "r²SCAN", "program": "dft", "energy_above_hull_meV_per_atom": 107, "magnetic_order": "none"}, "notes_on_the_results": {"notes": ["Every transition is moved up by 0.51 eV, which without the coupling would make the least direct gap 2.38 eV, as in HSE06. The coupling narrows r²SCAN's least direct gap by 0.36 eV, to 1.52 eV, which the shift makes 2.03 eV. It narrows r²SCAN's band gap by 0.43 eV, and the same change turns the 2.36 eV in HSE06 into 1.93 eV.", "Some polarisation reaches 1 per μm at 2.04 eV, and at 2.13 eV all of them do, a spread of 0.09 eV. The first polarisation lies at 12° from a and the last at 35° from c, 88° apart.", "Up to 9 eV, the mean ε₂, smoothed by 0.1 eV, has a peak of 8.1 at 5.4 eV.", "Light of 589 nm lies above the direct gap, so the index there is the real part of a complex one, which we haven't tested and which can change fast with the wavelength. The mean index rises by 0.2284 from 656 to 486 nm, for an Abbe number of 9.3, which doesn't count, since the crystal absorbs at or near those wavelengths.", "Sunlight (AM1.5G) offers 16.2 mA/cm² above the band gap of 1.93 eV, of which a film 500 nm thick on a mirror, with no reflection at its front, absorbs 13.1 by direct transitions. With only the radiative loss of a perfect absorber with that gap, a film's efficiency would be 19.6%.", "Without the coupling, by the same functional and shift, absorption would reach 1 per μm at 2.77 eV, which is 0.41 eV above its band gap of 2.36 eV; the spread between polarisations would be 0.16 eV; the index at 589 nm would be 2.79; a film's efficiency would be 8.0%."]}, "run_times": {"this_property": ["r²SCAN single point (20 atoms, 24 k-points): 19 s on 4 vCPUs (Intel Xeon).", "HSE06 single point with band energies (20 atoms, 24 k-points, bands at 5 k-points): 54 s on 16 vCPUs (Intel Xeon).", "r²SCAN+SOC single point with band energies (20 atoms, 24 k-points, with a search for the band edges over many further k-points): 11 s on 16 vCPUs (AMD EPYC).", "r²SCAN+SOC single point with independent-particle optics (20 atoms, 75 k-points, 600-point k-mesh for the optics, 334 bands): 12 min on 16 vCPUs (Intel Xeon).", "r²SCAN single point with independent-particle optics (20 atoms, 75 k-points, 600-point k-mesh for the optics, 167 bands): 39 s on 16 vCPUs (AMD EPYC).", "r²SCAN single point with independent-particle optics (20 atoms, 36 k-points, 167 bands, k·p interpolation between the k-points): 2.6 min on 4 vCPUs (Intel Xeon).", "Together these used 3.9 vCPU-hours."]}}